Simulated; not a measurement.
{"series": "Capture at the levels of Sn_Hf–F_i in monoclinic HfO₂", "what_changes": "the charge", "about": "These values are gathered from the members' own records, and the series may have further members that aren't given here. A pair of members is compared in the methods that have both. The methods disagree on it if two put it in opposite orders, each by more than any stated margin, and it's otherwise too close to tell if one is within that margin. Signs are counted likewise. A percentage is null where the mean size is within the margin. Agreement between methods doesn't show that they're right.", "quantities": [{"quantity": "the level above the valence band, in eV", "methods_and_checks": ["DFT, in supercells of 120 to 224 sites, with the screened hybrid HSE06, r²SCAN with 1/ε∞ of exact exchange (DD-r²SCAN), the middle-range hybrid HISS and plain r²SCAN. Each has its own band edges and its own curves, along the line between the two charges' minima. A small v is a vacancy. HSE06's levels passed their lab check, missing 55 measured ones, mostly in Si, Ge and GaN, by 0.13 eV on average (10% of the gap), while HISS's and r²SCAN's failed it. HSE06's differences within a host missed by 0.14 eV, nearly their own mean size, its only three in oxides were about 0.4 eV too shallow, and no gate oxide or silicon nitride was checked."], "members": [{"member": "(+1/0)", "note": "Its own record has further notes. It's outside the gap in r²SCAN. The search for starts, in HSE06 or r²SCAN, met a state well under its own lowest Sn_Hf–F_i(+1), at this charge or another, in which the host had rearranged further or another defect had formed. That state wasn't taken as a start.", "HSE06": 0.62, "DD-r²SCAN": 1.1, "HISS": 1.12, "r²SCAN": -0.01}, {"member": "(0/-1)", "note": "Its own record has further notes.", "HSE06": 1.25, "DD-r²SCAN": 1.74, "HISS": 1.77, "r²SCAN": 0.61}, {"member": "(-2/-3)", "note": "-2 is never the stable charge.", "HSE06": 4.24, "DD-r²SCAN": 4.79, "HISS": 4.94, "r²SCAN": 3.54}], "agreement": {"margin": 0.03, "all methods": {"on_each_member's_sign": {"disagree": 0}, "on_each_pair's_order": {"disagree": 0}}, "DD-r²SCAN against HSE06": {"on_each_member's_sign": {"disagree": 0}, "on_each_pair's_order": {"disagree": 0}, "mean_difference": 0.507, "mean_absolute_difference_as_percent_of_the_mean_size": 24.9, "mean_absolute_difference_in_changes_between_members_as_percent_of_their_mean_size": 1.9}, "HISS against HSE06": {"on_each_member's_sign": {"disagree": 0}, "on_each_pair's_order": {"disagree": 0}, "mean_difference": 0.573, "mean_absolute_difference_as_percent_of_the_mean_size": 28.2, "mean_absolute_difference_in_changes_between_members_as_percent_of_their_mean_size": 5.5}, "r²SCAN against HSE06": {"on_each_member's_sign": {"disagree": 0}, "on_each_pair's_order": {"disagree": 0}, "mean_difference": -0.657, "mean_absolute_difference_as_percent_of_the_mean_size": 32.2, "mean_absolute_difference_in_changes_between_members_as_percent_of_their_mean_size": 1.9}}}, {"quantity": "the mean of the two charges' relaxation energies, in eV", "methods_and_checks": ["DFT, in supercells of 120 to 224 sites, with the screened hybrid HSE06, r²SCAN with 1/ε∞ of exact exchange (DD-r²SCAN), the middle-range hybrid HISS and plain r²SCAN. Each has its own band edges and its own curves, along the line between the two charges' minima. A small v is a vacancy. These missed their lab check: 20 in HSE06, mostly in GaN, were too large by 0.17 eV on average (53% of their mean), as an offset and not a factor, though changes within a host were good to 28%."], "members": [{"member": "(+1/0)", "note": "Its own record has further notes. HSE06's, DD-r²SCAN's, HISS's and r²SCAN's rest on an extended curve.", "HSE06": 1.45, "DD-r²SCAN": 1.51, "HISS": 1.65}, {"member": "(0/-1)", "note": "Its own record has further notes. HSE06's and r²SCAN's rest on an extended curve.", "HSE06": 1.51, "DD-r²SCAN": 1.58, "HISS": 1.67, "r²SCAN": 1.33}, {"member": "(-2/-3)", "note": "-2 is never the stable charge.", "HSE06": 1.17, "DD-r²SCAN": 1.22, "r²SCAN": 1.07}]}, {"quantity": "the classical barrier to capturing an electron, in eV, where the level is in the gap and the curves give one under 2.5", "methods_and_checks": ["DFT, in supercells of 120 to 224 sites, with the screened hybrid HSE06, r²SCAN with 1/ε∞ of exact exchange (DD-r²SCAN), the middle-range hybrid HISS and plain r²SCAN. Each has its own band edges and its own curves, along the line between the two charges' minima. A small v is a vacancy. These missed their lab check: half of 16 in HSE06 were 0.12 to 2.3 eV where the measured activation energy is under 0.09, so a high one doesn't show that the real capture is slow."], "members": [{"member": "(+1/0)", "note": "Its own record has further notes. HSE06's is over 2.5. DD-r²SCAN's and HISS's rest on an extended curve."}, {"member": "(0/-1)", "note": "Its own record has further notes."}, {"member": "(-2/-3)", "note": "-2 is never the stable charge.", "HSE06": 0.03, "DD-r²SCAN": 0.09, "HISS": 0.03, "r²SCAN": 0.0}]}, {"quantity": "the classical barrier to capturing a hole, in eV, where the level is in the gap and the curves give one under 2.5", "methods_and_checks": ["DFT, in supercells of 120 to 224 sites, with the screened hybrid HSE06, r²SCAN with 1/ε∞ of exact exchange (DD-r²SCAN), the middle-range hybrid HISS and plain r²SCAN. Each has its own band edges and its own curves, along the line between the two charges' minima. A small v is a vacancy. These missed their lab check: half of 16 in HSE06 were 0.12 to 2.3 eV where the measured activation energy is under 0.09, so a high one doesn't show that the real capture is slow."], "members": [{"member": "(+1/0)", "note": "Its own record has further notes. HSE06's, DD-r²SCAN's and HISS's rest on an extended curve.", "DD-r²SCAN": 0.02, "HISS": 0.03}, {"member": "(0/-1)", "note": "Its own record has further notes. HSE06's, DD-r²SCAN's, HISS's and r²SCAN's rest on an extended curve.", "HSE06": 0.0, "DD-r²SCAN": 0.02, "HISS": 0.01, "r²SCAN": 0.08}, {"member": "(-2/-3)", "note": "-2 is never the stable charge."}]}]}